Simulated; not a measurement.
{"material": "amorphous Al₅₆Hf₄₄ oxynitride with 45% N", "nominal_atomic_percent": {"Al": 23.29, "Hf": 18.3, "N": 26.28, "O": 32.12}, "how_its_cells_were_made": "The learned potential PET-MAD-S 1.6 cooled 6 melts of about 101 atoms (starting temperature 3600 to 4500 K) at 80 to 98 K/ps, with its pressure corrected to DFT's, to 45% of their starting temperature, and then to 300 K in a few ps. VASP, in r²SCAN+rVV10 without spin, then relaxed each glass's atoms and volume at 0 K. Springs kept the hot anions from pairing. So fast a quench leaves more disorder than a real glass has, and the composition may really crystallise or unmix.", "cell": "Number 1 of 6. One cell's values scatter about the glass's.", "atoms_in_the_cell": {"Al": 23, "Hf": 19, "N": 27, "O": 32}, "structure": {"method": "A learned potential's quench, last relaxed in r²SCAN+rVV10 by our DFT code.", "cubic_cell_side_angstrom": 10.669, "positions_angstrom": {"Al": [[5.31, 6.8, 9.25], [1.47, 9.62, 8.72], [2.98, 3.12, 2.62], [8.89, 5.21, 5.19], [5.2, 3.3, 4.67], [0.29, 9.89, 3.05], [7.5, 2.86, 6.73], [2.4, 6.74, 8.9], [1.26, 3.82, 5.18], [0.07, 7.14, 1.38], [5.77, 9.66, 9.55], [7.84, 7.18, 0.15], [1.39, 0.81, 0.99], [7.27, 0.18, 5.74], [9.18, 4.72, 2.18], [9.85, 9.4, 6.21], [10.04, 7.34, 9.11], [3.68, 4.55, 10.58], [6.09, 6.6, 4.67], [9.7, 2.03, 1.21], [1.94, 5.57, 2.47], [4.99, 1.47, 7.31], [3.41, 8.11, 4.06]], "Hf": [[4.56, 1.52, 0.1], [6.1, 9.1, 2.03], [7.02, 1.9, 2.5], [2.94, 8.77, 0.79], [1.81, 0.39, 6.02], [2.47, 3.34, 8.11], [7.22, 4.64, 9.98], [0.27, 4.29, 10.23], [3.97, 5.77, 6.25], [4.36, 9.12, 6.66], [8.58, 7.86, 3.89], [3.71, 0.28, 3.13], [7.54, 1.65, 9.73], [1.12, 6.66, 5.72], [8.99, 9.86, 0.63], [7.45, 7.6, 7.39], [10.03, 1.26, 8.03], [9.51, 1.79, 4.58], [5.75, 5.38, 2.01]], "N": [[0.38, 10.32, 7.39], [6.91, 8.84, 0.15], [9.57, 7.87, 0.14], [5.77, 2.76, 6.28], [5.6, 0.44, 2.43], [5.81, 0.8, 8.97], [10.36, 0.32, 1.69], [0.17, 5.28, 1.46], [7.77, 5.47, 1.11], [2.16, 5.04, 9.53], [3.53, 4.69, 1.8], [9.12, 0.34, 9.53], [2.42, 4.51, 6.38], [5.34, 5.45, 10.62], [9.11, 2.88, 2.78], [3.79, 2.91, 9.62], [5.67, 8.46, 8.15], [4.11, 8.69, 2.47], [7.62, 6.46, 5.69], [3.02, 9.84, 4.91], [8.5, 1.23, 6.67], [4.73, 7.61, 5.35], [6.54, 7.14, 3.0], [10.56, 10.55, 4.73], [3.01, 1.56, 1.6], [2.23, 6.66, 4.1], [7.36, 6.5, 9.11]], "O": [[7.98, 1.01, 0.99], [10.34, 8.21, 2.76], [8.05, 9.35, 2.64], [10.64, 5.05, 5.52], [0.59, 2.82, 8.52], [6.23, 2.7, 0.45], [9.05, 5.85, 3.55], [10.25, 7.85, 5.39], [2.59, 7.16, 7.11], [5.08, 5.1, 4.66], [1.72, 10.25, 10.34], [8.03, 9.23, 5.67], [0.68, 2.22, 5.62], [1.63, 3.91, 3.47], [6.12, 3.59, 3.08], [7.63, 1.02, 4.23], [4.82, 5.7, 7.95], [3.68, 7.54, 9.84], [8.52, 3.56, 5.49], [1.06, 7.91, 9.03], [9.27, 8.27, 7.8], [3.19, 1.67, 7.03], [1.84, 7.2, 1.34], [10.04, 5.6, 9.05], [5.58, 0.01, 6.26], [1.93, 10.01, 2.27], [4.45, 10.03, 0.05], [7.62, 3.25, 8.45], [2.87, 9.88, 7.71], [0.66, 2.43, 0.54], [8.97, 3.24, 10.59], [3.84, 2.31, 4.02]]}}, "density": {"method": "The volume that VASP's r²SCAN+rVV10 gave after the learned potential's quench.", "known_error": "It was 4% from the measured density (root mean square) in 45 oxide glasses and dense films.", "g_per_cm3": 6.7}, "thermal_conductivity": {"method": "Calculated by the harmonic theory of Allen and Feldman, in r²SCAN+rVV10 without spin, by our plane-wave PAW DFT code. That relaxed the cell's atoms again at its volume, to 0.003 eV/Å, and found its force constants by perturbation theory, at 500 eV and Γ. They were interpolated to 4×4×4 wavevectors, with the long-ranged forces of the Born charges. A mode's diffusivity sums its couplings to the others by the heat flux, and we gave that sum's delta function a Gaussian's standard deviation of 1.3 meV, which is four spacings of the lower half of the modes. The modes have Bose–Einstein statistics, and the structure is frozen at every temperature. Anharmonicity, the long free paths of sound waves, any electrons' heat and a film's interfaces are left out.", "known_error": "It usually reads low, and it failed its check on films. For about 55 bulk oxide glasses at room temperature, it gave a median 0.8 of the measured value, and 0.65 to 1.1 for eight in ten. About a quarter of those were measured as diffusivities, which we multiplied by our own heat capacities. For 19 oxide and nitride films the median was 0.8 too, but that range was 0.5 to 1.6, and it predicted the changes between one laboratory's films no better than assuming none. In–Zn and In–Ga–Zn oxides read 0.45 to 0.75, and no oxide of Hf or Zr could be checked. Other temperatures are nearly unchecked, and the cold values can be much lower still, as Si₃N₄'s was at 100 K.", "at_300_k_w_per_m_k": 0.836, "along_x_y_and_z_at_300_k_w_per_m_k": [0.83, 0.858, 0.819], "by_temperature_w_per_m_k": {"100 K": 0.361, "150 K": 0.529, "200 K": 0.661, "250 K": 0.761, "300 K": 0.836, "400 K": 0.933, "500 K": 0.99, "600 K": 1.03}}, "dielectric_response": {"method": "Perturbation theory in r²SCAN+rVV10 by our DFT code, on a shifted 2×2×2 mesh, with the ions' part from the harmonic modes at Γ. One soft mode can dominate that part in a cell.", "known_error": "These weren't themselves checked against measurements. In 356 oxide cells both constants were a median 2% above those of a method in VASP, whose static constant erred by about 25% against measured oxides. That one was 1.6 to 1.8 times too high for five of nine films with much La or Zr, and only 0.4 to 0.6 of the four highest measured constants, those of Nb₂O₅, SrTa₂O₆, LaLuO₃ and a bismuth borate.", "electronic_dielectric_constant": 4.61, "static_dielectric_constant": 15.5, "mean_born_charges_e": {"Al": 2.82, "Hf": 4.53, "N": -2.81, "O": -2.35}}, "run_times": ["r²SCAN+rVV10 relaxation, perturbation theory with a field and Allen–Feldman sums in our DFT code (101 atoms): 586 s on 16 vCPUs (AMD EPYC)."]}